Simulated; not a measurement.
{"formula": "C6H4Cl2CoN2", "space_group": "Pnma", "property": "refractive index and optical absorption", "method": {"name": "r²SCAN+rVV10 by independent particles, moved to HSE06's gap, without excitons, local fields, phonons or spin–orbit coupling", "program": "dft", "known_error": "We have no test on magnets, and in our tests on 54 other crystals with direct gaps over 1.2 eV, it missed the refractive index measured below the gap by 3% on average."}, "notes": ["The onsets share the error of HSE06's gap. In our tests on 44 magnetic insulators of 3d metals, HSE06 missed the measured gap, mostly an edge of absorption, by 0.7 eV on average, and was usually too wide.", "Coordinates of k are in the reciprocal axes of the conventional cell.", "The remaining notes are on the crystal's structure and ground state.", "Without a U, the gap in r²SCAN+rVV10 of a compound with moments on an open d shell can be several times too narrow.", "r²SCAN+rVV10 can choose the wrong magnetic order, or give one to a crystal that really has none."], "caution": "Some of these results are doubtful; see the notes after them.", "values": {"refractive_index_at_long_wavelengths": 1.72, "electronic_permittivity": 2.96, "refractive_index_at_589_nm": 1.75, "refractive_index_at_589_nm_by_polarisation": {"along a": 1.75, "along b": 1.6, "along c": 1.9}, "birefringence_at_long_wavelengths": 0.284, "birefringence_at_589_nm": 0.302, "abbe_number": 33, "onset_of_direct_absorption_at_1_per_μm_eV": 3.85, "onset_above_band_gap_eV": 0.26, "onset_of_direct_absorption_at_10_per_μm_eV": 5.58, "direct_absorption_at_589_nm_per_μm": 0, "efficiency_of_an_ideal_solar_cell_0.5_μm_thick_by_direct_absorption_percent": 0.1}, "structure": {"cell": {"a": 16.088, "b": 3.535, "c": 14.158}, "sites": [["Co", "4c", 0.0218, 0.25, 0.1115], ["C", "4c", 0.1145, 0.25, 0.2921], ["C", "4c", 0.167, 0.25, 0.4537], ["C", "4c", 0.1816, 0.25, 0.3545], ["C", "4c", 0.2035, 0.25, 0.1643], ["C", "4c", 0.2626, 0.25, 0.3186], ["C", "4c", 0.2731, 0.25, 0.2217], ["N", "4c", 0.1558, 0.25, 0.5343], ["N", "4c", 0.1257, 0.25, 0.1986], ["H", "4c", 0.0509, 0.25, 0.3174], ["H", "4c", 0.2094, 0.25, 0.0882], ["H", "4c", 0.3154, 0.25, 0.3659], ["H", "4c", 0.3342, 0.25, 0.1902], ["Cl", "4c", 0.0468, 0.25, 0.8065], ["Cl", "4c", 0.4121, 0.25, 0.5135]], "relaxed_in": "r²SCAN+rVV10", "starting_structure": "a measured one from the Crystallography Open Database"}, "ground_state": {"method": "r²SCAN+rVV10", "program": "dft", "energy_above_hull_meV_per_atom": 253, "magnetic_order": "ferromagnetic", "kind_of_order_is_decided_in_this_method": false}, "notes_on_the_results": {"notes": ["Every transition is moved up by 2.23 eV, which makes the least direct gap 3.85 eV, as in HSE06. The band gap in HSE06 is 3.60 eV, and without phonons nothing is absorbed between the two.", "The transition across r²SCAN+rVV10's least direct gap, at a point near k = (0, 0.43, 0), is forbidden or nearly so: its Kane energy 2|p|²/m is under 0.01 eV. The first transition at that point whose mean Kane energy is 1 eV or more lies 2.40 eV higher.", "Some polarisation reaches 1 per μm at 3.85 eV, and each has done so by 4.43 eV. But they don't all reach it at once until 4.85 eV. By axis, it is first reached at 4.42 eV along a, 3.85 eV along b and 4.42 eV along c.", "Up to 11 eV, the mean ε₂, smoothed by 0.1 eV, has peaks of 0.67 at 5.7 eV and 5.9 at 6.8 eV.", "The shift exceeds the gap that it corrects, so the strength of the absorption near the edge is uncertain. Where that absorption is strong, the index is uncertain too, even at long wavelengths. In a magnet one shift for all transitions is crude, and those within an ion's own shell, which colour many such crystals, are missing. Local fields would lower the index and the absorption most for light polarised perpendicular to its chains.", "The remaining notes are on the crystal's structure and ground state.", "The crystal's relaxation moved far from the starting structure.", "The magnetic order is undecided, since the lowest states are too close to rank with confidence."]}, "run_times": {"this_property": ["HSE06 single point with band energies (60 atoms, 10 k-points, bands at 9 k-points, spin-polarised): 2.6 min on 32 vCPUs (AMD EPYC).", "r²SCAN+rVV10 single point with independent-particle optics (60 atoms, 56 k-points, 28-point k-mesh for the optics, 338 bands, k·p interpolation between the k-points, spin-polarised): 3.2 min on 16 vCPUs (AMD EPYC).", "r²SCAN+rVV10 single point with independent-particle optics (60 atoms, 56 k-points, 1 k-point for the optics, 104 empty bands, spin-polarised): 2.7 min on 16 vCPUs (AMD EPYC).", "Together these used 3.0 vCPU-hours."]}}